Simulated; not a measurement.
{"formula": "BaCoPuS3", "space_group": "Cmcm", "property": "Bader charges", "method": {"name": "r²SCAN, with Bader's analysis of the density", "program": "our DFT code", "known_error": "In our tests on over 100 crystals, our DFT code's and VASP's mean charges of an element differed by 0.01 e in the median, and by about 0.3 e at most, in perchlorates, where our DFT code's match a calculation with all the electrons."}, "notes": ["A Bader charge is not an oxidation state: in a salt it's usually smaller, and in an alloy it also counts how the atoms share the space.", "Our own script averages the atoms' charges, and gives any maximum of the density on a bond between two like atoms of a non-metal or metalloid to those atoms.", "Electrons between the atoms, as in an electride, count as an atom's unless the density has a maximum there.", "The values leave out spin–orbit coupling.", "The remaining notes are on the crystal's structure and ground state.", "A partly filled 5f shell has several states in r²SCAN, and a calculation can end in one that is up to 0.1 eV per atom above the lowest, with another gap and another ranking of the magnetic orders. In our tests, r²SCAN's volumes for metals with moments on plutonium ran from 6% too small to 10% too large.", "The ground state's moments on plutonium are the spins alone, without the orbital moments that spin–orbit coupling brings. The real moments on plutonium, and their order, may be quite different, and in many such metals they vanish.", "DFT can miss strong correlation in the 5f bands of plutonium, so the real states at the Fermi level may be quite different.", "Without a U, r²SCAN can turn an insulating sulfide or selenide with moments into a metal, as r²SCAN did GaV₄S₈ in our tests, though most such metals had no gap in HSE06 either.", "r²SCAN can give a metal moments that are too large, or that the real one lacks, and can choose the wrong order.", "r²SCAN puts the magnetic metals Cr, Fe and Co too low in energy beside many of their compounds, so this crystal's energy above the hull may be too high."], "caution": "The crystal's structure or ground state is in some doubt; see the notes after the results.", "structure": {"cell": {"a": 4.067, "b": 13.547, "c": 10.393}, "sites": [["Ba", "4c", 0, 0.2515, 0.25], ["Co", "4c", 0, 0.5211, 0.25], ["Pu", "4a", 0, 0, 0], ["S", "4c", 0, 0.9328, 0.25], ["S", "8f", 0, 0.3698, 0.5721]], "relaxed_in": "r²SCAN", "starting_structure": "a calculated one from the Alexandria database"}, "values": {"mean_charges_e": {"Ba": 1.48, "Co": 0.56, "Pu": 1.72, "S": -1.25}, "mean_basin_volumes_Å3": {"Ba": 26.5, "Co": 13.4, "Pu": 19.8, "S": 27.8}}, "ground_state": {"method": "r²SCAN", "program": "our DFT code", "energy_above_hull_meV_per_atom": 25, "magnetic_order": "ferrimagnetic", "kind_of_order_is_decided_in_this_method": false}, "notes_on_the_results": {"notes": ["The remaining notes are on the crystal's structure and ground state.", "The magnetic order is undecided, since the lowest states are too close to rank with confidence.", "Spin–orbit coupling takes the ground state's density of states at the Fermi level from 0.25 to 0.45 per eV per atom."]}, "run_times": {"this_property": ["Our DFT code, r²SCAN single point with Bader charges (12 atoms, 288 k-points, spin-polarised): 65 s on 16 vCPUs (Intel Xeon)."]}}